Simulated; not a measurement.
{"formula": "CoPdPt2O6", "space_group": "Cmmm", "property": "magnetic ordering temperature, exchange couplings and magnons", "method": {"name": "r²SCAN+U (U = 2.3 eV on Co) fit to collinear orders' energies, with a classical Monte Carlo", "program": "The DFT code and UppASD 6.0.2", "known_error": "On oxides and fluorides with a U it was mostly too low, and came within a quarter of the measured ordering temperature for 7 of 9 in our first test but only 1 of 11 in a second, where it gave 0.1 to 2 times the measured one, and it was far too high for a ferromagnetic iodide."}, "notes": ["The couplings are from the energies of collinear orders, with the relaxed crystal held. 16 runs were made, in cells of up to 40 atoms. The k-meshes have 45 to 105 points.", "The magnons are from linear spin-wave theory without anisotropy.", "The Curie–Weiss temperature is much rougher than an ordering temperature, and can have the wrong sign where couplings compete.", "A coupling's neighbours are the number of such pairs that an atom of its first site has, on average.", "With the same couplings, quantum spins S would have mean-field and Curie–Weiss temperatures (S + 1)/S times as large as these classical ones.", "With a U the couplings and magnons may still be too strong. Classical spins order too low, which can hide that in the temperature.", "The values leave out spin–orbit coupling.", "The remaining notes are on the crystal's structure and ground state.", "In our tests on oxides, the gap in r²SCAN with a U missed measured ones by 0.5 eV on average, and was about as often too wide as too narrow.", "r²SCAN+U can choose the wrong magnetic order, or give one to a crystal that really has none."], "caution": "Some of these results are doubtful; see the notes after them.", "structure": {"cell": {"a": 7.051, "b": 9.942, "c": 3.17}, "sites": [["Co", "2a", 0, 0, 0], ["Pd", "2b", 0.5, 0, 0], ["Pt", "4f", 0.25, 0.25, 0.5], ["O", "4j", 0, 0.1483, 0.5], ["O", "8p", 0.2131, 0.3721, 0]], "relaxed_in": "r²SCAN+U (U = 2.3 eV on Co)", "starting_structure": "a calculated one from the Open Quantum Materials Database"}, "values": {"neel_temperature_K": 11, "mean_field_temperature_K": 15, "curie_weiss_temperature_K": -12, "model_keeps_the_order": true, "magnon_bandwidth_meV": 3.3, "fastest_magnon_speed_km_per_s": 1.4, "slowest_magnon_speed_km_per_s": 0.69, "mean_spins_with_what_they_induce_μB": {"Co": 3.0}, "chief_couplings": [{"pair": "Co–Co", "distance_Å": 3.17, "neighbours": 2, "spins": "opposed", "J_meV": -0.96}, {"pair": "Co–Co", "distance_Å": 6.09, "neighbours": 4, "spins": "opposed", "J_meV": -0.39}, {"pair": "Co–Co", "distance_Å": 6.34, "neighbours": 2, "spins": "parallel", "J_meV": -0.17}, {"pair": "Co–Co", "distance_Å": 6.87, "neighbours": 8, "spins": "parallel", "J_meV": 0.1}]}, "ground_state": {"method": "r²SCAN+U", "program": "dft", "energy_above_hull_meV_per_atom": 0, "magnetic_order": "antiferromagnetic"}, "notes_on_the_results": {"notes": ["They are fitted to E = −Σ J e·e over pairs of unit vectors, so a positive J favours parallel spins. There are 5 couplings, out to 7.1 Å, which take in those of longer bonds. Of the couplings, 1 is too small to tell from none, and taken as none. The fit misses the energies by 0.09 meV per spin, where those energies span 3.6 meV per spin. So large a misfit could hide weak couplings that matter, so the results are rough.", "All of one atom's couplings add up to: Co +3.91 meV. In such a sum each counts as positive where it favours this order. In the model, parallel spins lie 3.5 meV per spin above this order, with the structure held.", "In the model this order is stable against every small turn, so no spiral, canting or other order lies lower."]}, "run_times": {"this_property": ["r²SCAN+U single point, 6 runs (20 atoms, spin-polarised): from 24 s (75 k-points) to 30 s (105 k-points) on 4 vCPUs (AMD EPYC), summing to 2.7 min.", "r²SCAN+U single point, 10 runs (spin-polarised): from 13 s (20 atoms, 80 k-points) to 27 s (40 atoms, 45 k-points) on 16 vCPUs (AMD EPYC), summing to 3.3 min.", "UppASD, classical Heisenberg Monte Carlo temperature scan with the model's ground state and spin waves (2 spins and 16 couplings per cell, supercells of some thousands of spins): 17 s on 16 vCPUs (AMD EPYC).", "Together these used 69 vCPU-minutes."]}}